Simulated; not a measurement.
{"formula": "ZrZn", "space_group": "Pm-3m", "property": "relaxed structure and formation energy", "method": {"name": "r²SCAN", "program": "dft", "known_error": "On alloys and other crystals with few anions or none in our tests, it missed measured formation enthalpies by 0.05 eV per atom and volumes by 1.5% on average. Its competing phases and elements may have used any of our builds. Put on one zero, their energies agreed within 0.13 meV per atom in nine of ten, but about one magnetic run in fifty ended in another state."}, "notes": ["The hull is built from a list of measured and predicted phases of these elements, in the same method. Most of those were relaxed by a learned potential and then loosely by DFT, which in a few left the potential's cell as it was.", "In our tests the cohesive energies of 22 transition metals missed by 0.4 eV per atom on average, and a compound carries its elements' errors in proportion.", "The states at the Fermi level are averaged over about 0.1 eV.", "The formation energy is relative to ω-Zr (lower in r²SCAN than its usual form) and hcp Zn."], "values": {"formation_energy_eV_per_atom": -0.322, "energy_above_hull_meV_per_atom": 0, "cohesive_energy_eV_per_atom": 3.9, "band_gap_eV": 0.0, "states_at_fermi_level_per_eV_per_atom": 0.16, "unenhanced_sommerfeld_coefficient_mJ_per_K2_per_mol_of_atoms": 0.37, "density_g_per_cm3": 7.09, "volume_Å3_per_atom": 18.35, "magnetic_order": "none", "dimensions_of_bonding": 3, "is_polar": false, "nearest_neighbours_Å": {"Zr–Zn": 2.88}, "neighbours": {"Zr": "8 Zn at 2.88 Å and 6 Zr at 3.32 Å", "Zn": "8 Zr at 2.88 Å and 6 Zn at 3.32 Å"}, "lowest_mixture_of_other_formulas": [{"formula": "Zr3Zn2", "space_group": "P4/mmm", "share_of_atoms": 0.625, "formation_energy_eV_per_atom": -0.244, "structure_is_from": "Alexandria"}, {"formula": "ZrZn2", "space_group": "Fd-3m", "share_of_atoms": 0.375, "formation_energy_eV_per_atom": -0.374, "structure_is_from": "the Materials Project"}], "energy_above_that_mixture_meV_per_atom": -29}, "measured": ["Measured at an unlisted temperature: a = 3.336 Å (Soviet Physics, Crystallography 14, 143, 1969; COD 1540230). The relaxed volume is 1.2% smaller.", "Measured: volume 18.56 Å³/atom (diffraction)."], "structure": {"cell": {"a": 3.323}, "sites": [["Zr", "1a", 0, 0, 0], ["Zn", "1b", 0.5, 0.5, 0.5]], "relaxed_in": "r²SCAN", "before_relaxation": {"source": "a calculated one from the Open Quantum Materials Database", "space_group": "P4/mmm", "cell": {"a": 3.126, "c": 3.782}, "sites": [["Zr", "1a", 0, 0, 0], ["Zn", "1d", 0.5, 0.5, 0.5]]}}, "notes_on_the_results": {"notes": ["DFT reaches this structure both by itself and after a learned potential has taken the relaxation's first steps. No distortion of lower symmetry was looked for, except any that an order of spins or orbitals brings, so the crystal may be unstable against one.", "The crystal's relaxation began in space group P4/mmm with 2 atoms in the primitive cell, and ended within 0.03 Å of the higher symmetry of space group Pm-3m.", "Learned potentials relaxed some other structures of this formula and put them higher, and DFT didn't calculate them. The nearest is in space group P4/nmm, and is estimated to lie about 130 meV per atom higher.", "The relaxed crystal is itself among the listed phases, one from the Materials Project, and the Materials Project or the COD lists a sample in its space group.", "No lower state came from starting with parallel or opposed spins.", "It has no gap, as the valence and conduction bands overlap, by at least 0.55 eV."]}, "run_times": {"relaxation_and_ground_state": ["The learned potential PET-MAD, first guess at the structure, which DFT may not use (2 atoms): 10 s on 4 vCPUs (AMD EPYC).", "r²SCAN single point, 10 runs: from 5 s (2 atoms, 250 k-points, spin-polarised) to 10 s (4 atoms, 1,008 k-points, spin-polarised, light settings) on 4 vCPUs, summing to 65 s.", "r²SCAN relaxation, 4 runs (2 atoms): from 6 s (896 k-points, 2 steps) to 18 s (5,488 k-points, 5 steps) on 4 vCPUs, summing to 46 s.", "r²SCAN single point with band energies, 3 runs (2 atoms, 1,372 k-points): from 4 s (bands at 10 k-points) to 7 s (bands at 204 k-points) on 4 vCPUs (Intel Xeon), summing to 17 s.", "Together these used 9.2 vCPU-minutes."]}}